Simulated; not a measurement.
{"formula": "Ac2H4Se", "space_group": "R-3m", "property": "spin–orbit splittings at the band edges", "method": {"name": "r²SCAN with spin–orbit coupling", "program": "dft", "known_error": "In our tests on 11 semiconductors with no atom heavier than tellurium, r²SCAN's split-off energies were typically 5% under the measured ones (in Carrier and Wei, arXiv:cond-mat/0403409), while its gaps are usually too narrow, and its spin splittings have had only one test against measurement (Sakano et al., arXiv:1205.3005)."}, "notes": ["The bands, and so the gap, were made self-consistent with spin–orbit coupling, with no atom moved.", "The crystal has an inversion, which with time reversal keeps every level twofold, so no band's spins are split.", "Coordinates of k are in the reciprocal axes of the conventional cell.", "The remaining notes are on the crystal's structure and ground state.", "The gap in r²SCAN is typically 20 to 30% too narrow, by our tests."], "values": {"r²SCAN_gap_without_the_coupling_eV": 3.18, "r²SCAN_gap_with_the_coupling_eV": 3.19, "valence_top_at": "Γ", "conduction_bottom_at": "near k = (0.29, 0.35, 1)", "valence_spin_splitting_meV": 0, "valence_spin_splitting_coefficient_α_eV_Å": 0, "conduction_spin_splitting_meV": 0, "conduction_spin_splitting_coefficient_α_eV_Å": 0}, "structure": {"cell": {"a": 4.235, "c": 23.565}, "sites": [["Ac", "6c", 0, 0, 0.2435], ["H", "6c", 0, 0, 0.1362], ["H", "6c", 0, 0, 0.4326], ["Se", "3a", 0, 0, 0]], "relaxed_in": "r²SCAN", "starting_structure": "a calculated one from the Alexandria database"}, "ground_state": {"method": "r²SCAN", "program": "dft", "energy_above_hull_meV_per_atom": 0, "magnetic_order": "none"}, "notes_on_the_results": {"notes": ["Without the coupling, neither edge is a threefold level that lies clear of the other bands, so no split-off energy is given."]}, "run_times": {"this_property": ["r²SCAN+SOC single point with band energies (7 atoms, 81 k-points, with a search for the band edges over many further k-points): 38 s on 16 vCPUs (Intel Xeon)."]}}